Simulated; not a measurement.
{"formula": "Y5In", "space_group": "P4/mmm", "property": "orbital make-up of the electronic states", "method": {"name": "r²SCAN, with Löwdin's projections of the states", "program": "our DFT code", "known_error": "In our tests on 61 crystals, our DFT code and VASP agreed within 0.05 eV on a centre and 1 point on a share nine times in ten, but another choice of orbitals often changes a share by 10 to 60% of itself, and typically moves a centre by 0.1 eV, or by 0.3 for an early metal's d and 0.7 for a metal's p."}, "notes": ["Our DFT code projects the states on free atoms' orbitals, made orthogonal by Löwdin's method, and our own script averages over energy, so counts and shares are approximate.", "The remaining notes are on the crystal's structure and ground state.", "r²SCAN can give a metal moments that are too large, or that the real one lacks, and can choose the wrong order."], "caution": "The crystal's structure or ground state is in some doubt; see the notes after the results.", "values": {"filled_shells": null, "shares_at_the_fermi_level_percent": null}, "structure": {"cell": {"a": 3.748, "c": 13.286}, "sites": [["Y", "1a", 0, 0, 0], ["Y", "2g", 0, 0, 0.356], ["Y", "2h", 0.5, 0.5, 0.1758], ["In", "1d", 0.5, 0.5, 0.5]], "relaxed_in": "r²SCAN", "starting_structure": "a calculated one from the Alexandria database"}, "ground_state": {"method": "r²SCAN", "program": "our DFT code", "energy_above_hull_meV_per_atom": 55, "magnetic_order": "antiferromagnetic", "kind_of_order_is_decided_in_this_method": false}, "notes_on_the_results": {"notes": ["A run for this analysis departs from the ground state's: a moment differs by 0.67 μB. So one of the two isn't converged, or they are in different states. For that reason its figures, which follow, don't count as the crystal's values. Filled states per atom, of the shells that this analysis covers, with their centre, and in brackets their mean energies around the 10% and the 90% mark: Y 4d, 2.0 electrons at −1.04 eV (−2.66 to −0.24); In 5s, 1.2 electrons at −5.68 eV (−6.99 to −3.15); In 5p, 2.4 electrons at −1.85 eV (−4.38 to −0.49). Energies are from the Fermi level, and states are counted down to −17 eV. A shell may have gaps between its marks, and a little weight in a distant band can pull either one far out. The d shell of Y is wide enough to take in part of its neighbours' states, so its count can be too high.", "A run for this analysis departs from the ground state's: a moment differs by 0.67 μB. So one of the two isn't converged, or they are in different states. For that reason its figures, which follow, don't count as the crystal's values. States at the Fermi level, per eV and per atom of each element: Y 4d 0.733, In 5s 0.019 and In 5p 0.326. So the states there are 79% Y 4d, 7% In 5p and 13% in other orbitals. The d shell of Y is wide enough to take in part of its neighbours' states, so its share can be too high. All the states, of both spins, per eV and atom: 0.768 at the Fermi level. Below it they average 0.887 over 0.3 eV and 1.034 over 1.5 eV, and above it 0.711 and 1.144. Within 1.5 eV of the Fermi level, and averaged over about 0.1 eV, that density is highest (1.82) at +1.10 eV. It is lowest (0.57) at −1.25 eV.", "The remaining notes are on the crystal's structure and ground state.", "The magnetic order is undecided, since the lowest states are too close to rank with confidence."]}, "run_times": {"this_property": ["Our DFT code, r²SCAN single point with density of states, 4 runs (6 atoms, 1,620-point k-mesh for the density of states, spin-polarised): from 1.9 min (300 k-points) to 10 min (784 k-points) on 16 vCPUs (Intel Xeon), summing to 19 min."]}}